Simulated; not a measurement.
{"formula": "Nb2PS10", "space_group": "P2_12_12", "property": "relaxed structure and formation energy", "method": {"name": "r²SCAN+rVV10", "program": "dft", "known_error": "On layered crystals in our tests, it missed measured formation enthalpies by 0.08 eV per atom and volumes by 1.9% on average. Its competing phases and elements may have used any of our builds. Put on one zero, their energies agreed within 0.13 meV per atom in nine of ten, but about one magnetic run in fifty ended in another state."}, "notes": ["The hull is built from a list of measured and predicted phases of these elements, in the same method. Most of those were relaxed by a learned potential and then loosely by DFT, which in a few left the potential's cell as it was.", "In our tests the cohesive energies of 22 transition metals missed by 0.4 eV per atom on average, and a compound carries its elements' errors in proportion.", "A label such as Nb1 counts that element's sites, in the structure's order.", "The formation energy is relative to bcc Nb, black P (measured enthalpies usually start from red P or else from white P, which lies higher) and orthorhombic S₈.", "Our list of phases has no other structure of this formula, so none was compared.", "The gap in r²SCAN+rVV10 is typically 20 to 30% too narrow, by our tests."], "values": {"formation_energy_eV_per_atom": -0.686, "energy_above_hull_meV_per_atom": 0, "cohesive_energy_eV_per_atom": 4.37, "band_gap_eV": 1.65, "gap_is_direct": false, "least_direct_gap_eV": 1.71, "density_g_per_cm3": 2.76, "volume_Å3_per_atom": 24.88, "magnetic_order": "none", "dimensions_of_bonding": 2, "is_polar": false, "nearest_neighbours_Å": {"P–S": 2.01, "S–S": 2.03, "Nb–S": 2.48}, "neighbours": {"Nb1 and Nb2": "8 S at 2.48 to 2.65 Å and 1 Nb at 2.86 Å", "P": "4 S at 2.01 to 2.12 Å", "S1": "1 P at 2.05 Å and 2 Nb at 2.65 Å", "S2, S3, S6, S7, S9 and S10": "1 S at 2.03 to 2.04 Å and 2 Nb at 2.48 to 2.60 Å", "S4": "1 S at 2.07 Å and 1 P at 2.12 Å (S–S–P 105°)", "S5 and S8": "1 P at 2.01 to 2.02 Å and 1 Nb at 2.61 to 2.62 Å (P–S–Nb 88°)"}, "lowest_mixture_of_other_formulas": [{"formula": "Nb4P2S21", "space_group": "C2", "share_of_atoms": 0.692, "formation_energy_eV_per_atom": -0.661, "structure_is_from": "the Materials Project"}, {"formula": "NbPS6", "space_group": "I4_1/acd", "share_of_atoms": 0.205, "formation_energy_eV_per_atom": -0.611, "structure_is_by_analogy": true}, {"formula": "NbS3", "space_group": "P2_1/m", "share_of_atoms": 0.103, "formation_energy_eV_per_atom": -0.973, "structure_is_from": "the Materials Project"}], "energy_above_that_mixture_meV_per_atom": -3}, "measured": ["Measured at 293 K: a = 12.950 Å, b = 13.739 Å and c = 7.211 Å (Revue de Chimie Minerale 20, 295, 1983; COD 1517994). The relaxed volume is 0.8% larger. In the measured cell, the relaxed fractional coordinates put every atom within 0.03 Å of its measured place.", "Measured: volume 24.67 Å³/atom (293 K, diffraction)."], "structure": {"cell": {"a": 12.991, "b": 13.84, "c": 7.195}, "sites": [["Nb", "4c", 0.0827, 0.2457, 0.4394], ["Nb", "4c", 0.2093, 0.748, 0.4314], ["P", "4c", 0.0571, 0.6539, 0.1226], ["S", "4c", 0.0601, 0.6187, 0.3997], ["S", "4c", 0.0663, 0.8128, 0.6464], ["S", "4c", 0.0655, 0.8765, 0.3901], ["S", "4c", 0.0716, 0.5327, 0.9455], ["S", "4c", 0.0736, 0.2718, 0.0804], ["S", "4c", 0.1508, 0.357, 0.6815], ["S", "4c", 0.1704, 0.1074, 0.596], ["S", "4c", 0.1902, 0.7238, 0.0713], ["S", "4c", 0.2001, 0.3869, 0.4196], ["S", "4c", 0.2211, 0.1325, 0.3328]], "relaxed_in": "r²SCAN+rVV10", "before_relaxation": {"source": "a measured one from the Crystallography Open Database", "space_group": "P2_12_12", "cell": {"a": 12.95, "b": 13.739, "c": 7.211}, "sites": [["Nb", "4c", 0.0825, 0.2459, 0.4373], ["Nb", "4c", 0.2083, 0.7483, 0.432], ["P", "4c", 0.0579, 0.6536, 0.1227], ["S", "4c", 0.0596, 0.618, 0.3984], ["S", "4c", 0.0651, 0.8131, 0.6468], ["S", "4c", 0.0652, 0.8772, 0.3898], ["S", "4c", 0.0722, 0.5319, 0.9468], ["S", "4c", 0.0733, 0.2719, 0.0801], ["S", "4c", 0.1511, 0.3574, 0.6793], ["S", "4c", 0.171, 0.107, 0.5938], ["S", "4c", 0.1914, 0.7241, 0.0732], ["S", "4c", 0.201, 0.3874, 0.417], ["S", "4c", 0.2223, 0.1331, 0.3304]]}}, "notes_on_the_results": {"notes": ["DFT reaches this structure both by itself and after a learned potential has taken the relaxation's first steps. No distortion of lower symmetry was looked for, except any that an order of spins or orbitals brings, so the crystal may be unstable against one.", "Through its 8 S, each Nb shares faces with 2 Nb, and an edge with 1 P. Through its 4 S, P shares edges with 2 Nb.", "The strongest bonds, judged by their lengths, form layers, and the shortest contact between those is S–S at 3.25 Å.", "The relaxed crystal is itself among the listed phases, one from the Materials Project, and the Materials Project or the COD lists a sample in its space group.", "No moments survive from a start with parallel spins.", "The band gap is indirect, from a point near k = (0.44, 0, 0) to Γ. At their nearest, the two edges' k-points lie 0.21 Å⁻¹ apart. The least direct gap lies at Γ. Here k is in the reciprocal axes of the conventional cell."]}, "run_times": {"relaxation_and_ground_state": ["The learned potential PET-MAD, first guess at the structure, which DFT may not use (52 atoms): 17 s on 4 vCPUs (AMD EPYC).", "r²SCAN+rVV10 single point, 2 runs (52 atoms, spin-polarised): 66 s (8 k-points) and 84 s (12 k-points) on 4 vCPUs (AMD EPYC).", "r²SCAN+rVV10 relaxation, 3 runs (52 atoms): from 4 s (32 k-points, 2 steps) to 6 s (12 k-points, 9 steps) on one H100 GPU, summing to 15 s.", "r²SCAN+rVV10 single point with band energies (52 atoms, 8 k-points, bands at 52 k-points): 5 s on one H100 GPU.", "r²SCAN+rVV10 single point with band energies, 4 runs (52 atoms, 8 k-points): from 17 s (bands at 8 k-points) to 1.8 min (bands at 31 k-points) on 16 vCPUs (AMD EPYC), summing to 2.7 min.", "Together these used 55 vCPU-minutes and 20 s of an H100."]}}